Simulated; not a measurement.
{"formula": "La4PSe3", "space_group": "Cmmm", "property": "plasma frequency and Fermi velocity", "method": {"name": "r²SCAN+rVV10", "program": "The DFT code and BoltzTraP2 26.3.1", "known_error": "In our tests on 28 metals, its plasma frequencies missed the measured ones by 13% in the median and were mostly too high, most of all in the magnets Fe and FeSn, at 1.7 and 2.6 times the measured."}, "notes": ["BoltzTraP2 interpolated the bands from 2783 irreducible k-points. The sums over the Fermi surface are at 300 K, without spin–orbit coupling. The plasma frequency is Drude's, unscreened. All electrons are taken to have one mean free path λ, which isn't calculated. Correlations that make electrons heavier are left out."], "structure": {"cell": {"a": 8.618, "b": 12.162, "c": 4.277}, "sites": [["La", "4g", 0.2636, 0, 0], ["La", "4j", 0, 0.2581, 0.5], ["P", "2c", 0.5, 0, 0.5], ["Se", "2d", 0, 0, 0.5], ["Se", "4e", 0.25, 0.25, 0]], "relaxed_in": "r²SCAN+rVV10", "starting_structure": "a calculated one from the Open Quantum Materials Database"}, "values": {"plasma_frequency_eV": 3.75, "rms_fermi_velocity_1e5_m_per_s": 5.74, "resistivity_times_mean_free_path_1e-16_ohm_m2": 21.1, "lowest_plasma_frequency_eV": 3.53, "highest_plasma_frequency_eV": 3.96, "resistivity_times_mean_free_path_along_best_axis_1e-16_ohm_m2": 19.7, "resistivity_times_mean_free_path_along_worst_axis_1e-16_ohm_m2": 23.0}, "ground_state": {"method": "r²SCAN+rVV10", "program": "dft", "energy_above_hull_meV_per_atom": 2, "magnetic_order": "none"}, "notes_on_the_results": {"notes": ["The plasma frequency is 3.96 eV along c, 3.75 along b and 3.53 along a, with a root mean square of 3.75. On their own k-mesh, these sums have 0.46 states per eV and atom at the Fermi level.", "The resistivity times λ is 19.7 × 10⁻¹⁶ Ω m² along c, 21.0 along b and 23.0 along a, with a harmonic mean of 21.1."]}, "run_times": {"this_property": ["r²SCAN+rVV10 single point with band energies, 10 runs (8 atoms, 224 k-points): from 8 s (bands at 64 k-points) to 37 s (bands at 1,392 k-points) on 16 vCPUs (AMD EPYC), summing to 3.2 min.", "BoltzTraP2, band interpolation and Boltzmann transport, 5 runs (8 atoms, 4 bands): from 2 s (64 irreducible k-points) to 40 s (2,783 irreducible k-points) on 4 vCPUs (AMD EPYC), summing to 54 s.", "Together these used 55 vCPU-minutes."]}}